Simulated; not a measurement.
{"formula": "AlSe", "space_group": "P-6m2", "property": "band gap under pressure", "method": {"name": "r²SCAN+rVV10, from cells of slightly less and more volume with the shape and atoms relaxed, at 0 K", "program": "dft", "known_error": "In our tests of r²SCAN on nine mostly stiff crystals without moments, the gap's dE/d ln V was on average 1.0 eV from the measured one and its dE/dP 7 meV per GPa, though a soft crystal's error per GPa can be many times that."}, "notes": ["Its molecules, chains or layers are only weakly bound to one another, so the modulus, and any slope per GPa, is rough.", "The remaining notes are on the crystal's structure and ground state.", "The gap in r²SCAN+rVV10 is typically 20 to 30% too narrow, by our tests."], "caution": "Some of these results are doubtful; see the notes after them.", "values": {"gap_slope_with_pressure_meV_per_GPa": -167, "gap_slope_with_log_volume_eV": 4.29, "least_direct_gap_slope_with_log_volume_eV": 0.15, "hydrostatic_bulk_modulus_GPa": 25.7}, "structure": {"cell": {"a": 3.747, "c": 16.442}, "sites": [["Al", "2g", 0, 0, 0.0784], ["Al", "2h", "1/3", "2/3", 0.4216], ["Se", "2g", 0, 0, 0.352], ["Se", "2i", "2/3", "1/3", 0.148]], "relaxed_in": "r²SCAN+rVV10", "starting_structure": "a calculated one from the Alexandria database"}, "ground_state": {"method": "r²SCAN+rVV10", "program": "dft", "energy_above_hull_meV_per_atom": 11, "band_gap_eV": 1.52, "magnetic_order": "none"}, "notes_on_the_results": {"notes": ["With 2% less and more volume (steps of 0.02 in ln V), and the shape and atoms relaxed, the pressure changes by +0.58 and −0.45 GPa, which is a bulk modulus of 25.7 GPa. Each 1% of volume changes a by 0.15% and c by 0.70%.", "The r²SCAN+rVV10 gap changes by −89 meV when squeezed and by +82 meV when stretched, so dE/d ln V is 4.29 eV and dE/dP is −167.0 meV per GPa.", "The least direct gap changes by −4 meV when squeezed and by +2 meV when stretched, so its dE/d ln V is 0.15 eV and its dE/dP is −5.9 meV per GPa.", "A slope of under 1 eV in the volume is within the method's error, so even its sign is unsure."]}, "run_times": {"this_property": ["r²SCAN+rVV10 relaxation in a fixed cell, 7 runs (8 atoms, 300 k-points): from 4 s (1 step) to 12 s (4 steps) on 16 vCPUs, summing to 59 s.", "r²SCAN+rVV10 single point with band energies, 3 runs (8 atoms, 72 k-points, bands at 24 k-points): 8 to 10 s each on 4 vCPUs (AMD EPYC), summing to 27 s.", "Together these used 18 vCPU-minutes."]}}